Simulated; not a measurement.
{"formula": "NaNi2(SeO4)2(OH)·H2O", "space_group": "Cm", "property": "electric field gradients and quadrupole couplings", "method": {"name": "r²SCAN+U (U = 2.4 eV on Ni)", "program": "our DFT code", "known_error": "In our tests on 74 crystals, none a known magnet or with a U, 83 quadrupole couplings lay typically 10% from the measured ones, but small ones can be far off, and in four salts with nearly degenerate d orbitals Fe's Mössbauer splittings were mostly 1.6 to 3 times too large."}, "notes": ["The gradients are for atoms at rest. Vzz is the tensor's principal value of largest size. A coupling is the size of eQVzz/h, for the isotope's tabulated quadrupole moment Q (Stone, IAEA, INDC(NDS)-0833, 2021). A site's number counts its element's sites in the structure's order.", "The gradient at Ni is less sure than the known error says. In our repeats of gradients over 0.3 × 10²¹ V/m² that passed our other checks, our DFT code's and VASP's sizes differed by over a quarter at 17 of 48 sites of Ni and 12 of 44 of Ir, against 4% of all others.", "The gradients are those of the magnetic state, whose order, uneven filling of the orbitals or slight distortion can give a site a gradient or an asymmetry that the structure's symmetry forbids. Where it makes a site's atoms differ, the largest is given. An NQR line leaves out the hyperfine field of that order, which would split it.", "Our tests had no ²H. Where water or a CH₃, NH₃ or NH₄ group turns, a measured coupling is an average, and can be far smaller.", "The remaining notes are on the crystal's structure and ground state.", "In our tests on oxides of divalent Mn or Ni, the gap in r²SCAN with a U was mostly too narrow, by up to 1.8 eV.", "r²SCAN+U can choose the wrong magnetic order, or give one to a crystal that really has none."], "caution": "Some of these results are doubtful; see the notes after them.", "values": {"sites": {"Na": {"Vzz_1e21_V_per_m2": -0.94, "asymmetry": 0.73, "Vzz_axis": "at 17° to its shortest bond (to O)", "isotope": "23Na", "quadrupole_coupling_size_MHz": 2.35, "highest_NQR_line_MHz": 1.28}, "Ni": {"Vzz_1e21_V_per_m2": -5.72, "asymmetry": 0.69, "isotope": "61Ni", "quadrupole_coupling_size_MHz": 22.4, "highest_NQR_line_MHz": 12.1}, "H1": {"Vzz_1e21_V_per_m2": 3.78, "asymmetry": 0.0, "isotope": "2H", "quadrupole_coupling_size_MHz": 0.261, "highest_NQR_line_MHz": 0.196}, "H2": {"Vzz_1e21_V_per_m2": 3.53, "asymmetry": 0.04, "isotope": "2H", "quadrupole_coupling_size_MHz": 0.244, "highest_NQR_line_MHz": 0.186}, "H3": {"Vzz_1e21_V_per_m2": 0.64, "asymmetry": 0.38, "isotope": "2H", "quadrupole_coupling_size_MHz": 0.044, "highest_NQR_line_MHz": 0.038}, "Se1": {"Vzz_1e21_V_per_m2": -5.12, "asymmetry": 0.84}, "Se2": {"Vzz_1e21_V_per_m2": -4.69, "asymmetry": 0.95}, "O1": {"Vzz_1e21_V_per_m2": 9.08, "asymmetry": 0.0, "isotope": "17O", "quadrupole_coupling_size_MHz": 5.62, "highest_NQR_line_MHz": 1.69}, "O2": {"Vzz_1e21_V_per_m2": 18.2, "asymmetry": 0.05, "isotope": "17O", "quadrupole_coupling_size_MHz": 11.3, "highest_NQR_line_MHz": 3.38}, "O3": {"Vzz_1e21_V_per_m2": 16.9, "asymmetry": 0.37, "isotope": "17O", "quadrupole_coupling_size_MHz": 10.4, "highest_NQR_line_MHz": 3.05}, "O4": {"Vzz_1e21_V_per_m2": 16.8, "asymmetry": 0.38, "isotope": "17O", "quadrupole_coupling_size_MHz": 10.4, "highest_NQR_line_MHz": 3.04}, "O5": {"Vzz_1e21_V_per_m2": 18.2, "asymmetry": 0.06, "isotope": "17O", "quadrupole_coupling_size_MHz": 11.3, "highest_NQR_line_MHz": 3.39}, "O6": {"Vzz_1e21_V_per_m2": 8.71, "asymmetry": 0.62, "isotope": "17O", "quadrupole_coupling_size_MHz": 5.39, "highest_NQR_line_MHz": 1.52}, "O7": {"Vzz_1e21_V_per_m2": 17.6, "asymmetry": 0.21, "isotope": "17O", "quadrupole_coupling_size_MHz": 10.9, "highest_NQR_line_MHz": 3.24}, "O8": {"Vzz_1e21_V_per_m2": 17.7, "asymmetry": 0.21, "isotope": "17O", "quadrupole_coupling_size_MHz": 11.0, "highest_NQR_line_MHz": 3.26}}}, "structure": {"cell": {"a": 8.864, "b": 6.255, "c": 7.509, "beta": 114.67}, "sites": [["Na", "2a", -0.0011, 0, -0.0007], ["Ni", "4b", 0.248, 0.248, 0.5013], ["H", "2a", 0.1837, 0, 0.7212], ["H", "2a", 0.8109, 0, 0.2739], ["H", "2a", 0.9849, 0, 0.4896], ["Se", "2a", 0.4129, 0, 0.2082], ["Se", "2a", 0.5852, 0, 0.7924], ["O", "2a", 0.1484, 0, 0.58], ["O", "2a", 0.2664, 0, 0.9889], ["O", "2a", 0.3189, 0, 0.3624], ["O", "2a", 0.6806, 0, 0.6397], ["O", "2a", 0.7316, 0, 0.0122], ["O", "2a", 0.8471, 0, 0.4161], ["O", "4b", 0.0295, 0.2835, 0.2497], ["O", "4b", 0.4689, 0.2167, 0.7506]], "relaxed_in": "r²SCAN+U (U = 2.4 eV on Ni)", "starting_structure": "a calculated one from the Materials Project"}, "ground_state": {"method": "r²SCAN+U", "program": "our DFT code", "energy_above_hull_meV_per_atom": 0, "magnetic_order": "antiferromagnetic"}, "notes_on_the_results": {"notes": ["Where the asymmetry is near 1, Vzz's sign and axis say little."]}, "run_times": {"this_property": ["Our DFT code, r²SCAN+U single point with electric field gradients (36 atoms, 150 k-points, spin-polarised): 3.4 min on 16 vCPUs (AMD EPYC)."]}}